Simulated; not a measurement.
{"formula": "C6H10Cl2N2", "space_group": "P-1", "property": "refractive index and optical absorption", "method": {"name": "r²SCAN+rVV10 by independent particles, moved to HSE06's gap, without excitons, local fields, phonons or spin–orbit coupling", "program": "dft", "known_error": "In our tests on three crystals of molecules or rare-gas atoms the refractive index was 6 to 9% too high, partly because their relaxed cells are denser than the measured ones."}, "notes": ["Local fields, which are strong in a molecule or a molecular ion, would lower the index most along its bonds, and can halve the birefringence.", "The onsets rest on HSE06's gap, which is too narrow in such crystals, and leave out excitons, which lower a real edge and so take back much of that error, or reverse it. In our two tests, that gap lay 0.3 and 0.4 eV above the measured edge of absorption.", "Coordinates of k are in the reciprocal axes of the conventional cell.", "The remaining notes are on the crystal's structure and ground state.", "In a crystal of molecules, the gap in r²SCAN+rVV10 was typically 35 to 45% narrower than by G₀W₀ in our tests."], "structure": {"cell": {"a": 7.02, "b": 7.266, "c": 8.76, "alpha": 79.04, "beta": 70.16, "gamma": 69.4}, "sites": [["C", "2i", 0.2007, 0.1285, 0.0816], ["C", "2i", 0.2323, 0.1002, 0.3672], ["C", "2i", 0.2363, 0.0141, 0.236], ["C", "2i", 0.2612, 0.9833, 0.5061], ["C", "2i", 0.2675, 0.8115, 0.2508], ["C", "2i", 0.2947, 0.7013, 0.3923], ["H", "2i", 0.0371, 0.1513, 0.0829], ["H", "2i", 0.1064, 0.4248, 0.1325], ["H", "2i", 0.2042, 0.2569, 0.3651], ["H", "2i", 0.2326, 0.3798, 0.9356], ["H", "2i", 0.2586, 0.0404, 0.6127], ["H", "2i", 0.2693, 0.7401, 0.1522], ["H", "2i", 0.3046, 0.0444, 0.9768], ["H", "2i", 0.3101, 0.709, 0.6226], ["H", "2i", 0.3156, 0.545, 0.4136], ["H", "2i", 0.3727, 0.3201, 0.0714], ["N", "2i", 0.2311, 0.3248, 0.0542], ["N", "2i", 0.2909, 0.7893, 0.5148], ["Cl", "2i", 0.1493, 0.3879, 0.7116], ["Cl", "2i", 0.3656, 0.7048, 0.8513]], "relaxed_in": "r²SCAN+rVV10", "starting_structure": "a measured one from the Crystallography Open Database"}, "values": {"refractive_index_at_long_wavelengths": 1.75, "electronic_permittivity": 3.05, "refractive_index_at_589_nm": 1.79, "refractive_index_at_589_nm_by_polarisation": {"at 28° from a": 1.63, "nearly perpendicular to the ac plane": 1.84, "at 7° from c": 1.88}, "birefringence_at_long_wavelengths": 0.226, "birefringence_at_589_nm": 0.249, "abbe_number": 27, "onset_of_direct_absorption_at_1_per_μm_eV": 4.13, "onset_above_band_gap_eV": 0.04, "onset_of_direct_absorption_at_10_per_μm_eV": 4.47, "direct_absorption_at_589_nm_per_μm": 0, "efficiency_of_an_ideal_solar_cell_0.5_μm_thick_by_direct_absorption_percent": 0.0}, "ground_state": {"method": "r²SCAN+rVV10", "program": "dft", "energy_above_hull_meV_per_atom": 167, "magnetic_order": "none"}, "notes_on_the_results": {"notes": ["Every transition is moved up by 0.92 eV, which makes the least direct gap 4.13 eV, as in HSE06. The band gap in HSE06 is 4.09 eV, and without phonons nothing is absorbed between the two.", "The transition across r²SCAN+rVV10's least direct gap, at a point near k = (−0.1, 0.39, 0.45), is weak: its Kane energy 2|p|²/m is 0.11 eV, as a mean over polarisations. The first transition at that point whose mean Kane energy is 1 eV or more lies 2.03 eV higher.", "Some polarisation reaches 1 per μm at 4.13 eV, and at 4.42 eV all of them do, a spread of 0.29 eV. The first polarisation lies at 25° from b and the last at 41° from a, 89° apart.", "Up to 11 eV, the mean ε₂, smoothed by 0.1 eV, has peaks of 3.3 at 6.4 eV, 1.8 at 7.2 eV and 2.8 at 10.5 eV.", "The remaining notes are on the crystal's structure and ground state.", "Its volume ends 5% smaller than in the measured structure from which it began. The calculation leaves out thermal and zero-point expansion.", "Another structure of this formula, a measured one (COD 7101077) in space group P-1 too, made of separate Cl and C₆H₁₀N₂ groups whose atoms are bonded differently, lies 20 meV per atom below the crystal."]}, "run_times": {"this_property": ["HSE06 single point with band energies (40 atoms, 18 k-points, bands at 9 k-points): 33 s on 16 vCPUs (Intel Xeon).", "r²SCAN+rVV10 single point with independent-particle optics (40 atoms, 48 k-points, 154 bands, k·p interpolation between the k-points): 58 s on 16 vCPUs (Intel Xeon).", "r²SCAN+rVV10 single point with independent-particle optics (40 atoms, 48 k-points, 1 k-point for the optics, 56 empty bands): 28 s on 16 vCPUs (Intel Xeon).", "Together these used 32 vCPU-minutes."]}}